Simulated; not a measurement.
{"property": "XPS core-level shifts at a defect", "host": "diamond", "formula": "C", "space_group": "Fd-3m", "defect": "Pd on a site of C", "symbol": "Pd_C(+2)", "charge": 2, "series": ["Core-level shifts of the host's atoms around a guest on a site of C in diamond"], "method": "Every value is calculated by DFT, and not measured, in the plane-wave PAW program VASP 6.6.1. The cell has 216 sites, on a lattice from r²SCAN in our DFT code, with one mean-value k-point, a cutoff of 410 eV and the PAW files C and Pd. The start is the lowest state of this charge in an earlier search of many sites, shapes and spins, in r²SCAN and HSE06. Its relaxation is in the meta-GGA r²SCAN, as a closed shell. That state's bonds, charges and core levels are used to choose at most three atoms, within 5.5 Å of the defect. On that structure, r²SCAN, the screened hybrid HSE06 and the GGA PBEsol give each one's binding energy as the difference of two total energies (ΔSCF), without and with a whole core hole. Its electron leaves the cell, the valence electrons relax, and the atoms and the other core electrons are held. The hole has no spin, and there is no spin–orbit coupling. Such an energy holds a constant of the PAW file, so only its shift is given, from a reference in the same supercell. Our own code aligns each cell with the perfect one by its far atoms' core levels, and takes out the potential of a charged defect's images, as Kumagai and Oba's point charges (Phys. Rev. B 89, 195205) in the crystal's calculated static permittivity. The warm-ups start from neutral atoms' density, which in a charged cell draws a harmless warning from VASP's mixer (BRMIX).", "definitions": "A positive shift is to a higher binding energy. It's that between two peaks of one sample, with one Fermi level, in the limit of few defects. A defect that moves the Fermi level also moves all the peaks together, which isn't counted. A charged defect's own potential is counted, with no screening by free carriers or by a nearby defect of the other sign. The initial-state part is from the Kohn–Sham core level in the ground state, and the screening part is the rest, which is negative where the electrons screen the hole better than at the reference. The final state is the one that an SCF with a closed shell reached, and there are no satellites, widths or intensities. Few atoms lie beside a dilute defect, so a shift doesn't show that its peak could be seen. A small v is a vacancy.", "lab_check": "This method missed its lab check, whose mark was a mean miss of 25%. On 36 shifts of a host's atom with one or two known bonds changed, r²SCAN's mean miss was 0.63 eV, or 56% of the measured shifts' mean size (59% in HSE06 and 52% in PBEsol). Of the 34 that were measured at 0.3 eV or more, it gave 33 the right sign and 1 almost no shift, but it gave the smaller shift of Si–H in silicon the wrong sign. All are lines of O, C, Si, Ge or As, so no metal's line was checked, and none was measured at a lone defect in a bulk crystal. They are of the same bond at a surface, at an interface or in a film, where its strain, screening and charge differ. Our shift was too large in 13 of the 14 where our defect was charged (mostly O–H), and too small in 15 of the 22 where it was neutral. On 6 shifts between two forms of a guest, mostly in heavily doped or implanted samples, r²SCAN's mean miss was 2.55 eV (89%), with every sign right. Most of that miss is from two shifts in SiO₂ between forms of opposite charge, which it made about 2.5 times too large.", "known_error": "In our tests in r²SCAN, a cell about twice as large moved 35 shifts at 16 charged defects by a mean 0.02 eV (1.5% of their mean size) and at most 0.08, and 12 shifts at 6 neutral ones by a mean 0.04 eV (6%) and at most 0.15, at a deep defect in silicon. A cutoff of 600 eV with harder PAW files for the light elements moved 20 shifts by a mean 0.01 eV (0.7%). Like atoms' core levels in the perfect cells differ by up to 0.04 eV, and mostly by under 0.01, so a shift of under 0.1 eV means little. Searching 47 defects again, with three times the random moves, found a state that was over 0.1 eV lower at 5 of their 154 stable charges (3%), all in oxides.", "notes": ["A list of an atom's neighbours stops at twelve or fourteen, and may skip mere contacts, so more atoms can lie within its range of lengths.", "Pd's own line isn't given, as this defect is the reference for Pd's other forms in this crystal.", "With one k-point, atoms that should be alike beside a deep defect in silicon can differ in their places and shifts, and the most shifted of them is the one given. This host has shown the same error."], "lines": [{"line": "C 1s", "atom": "C5", "which": "the C whose bonds the defect changes most, or one of several such, which is on or near a site of its own, 1.9 Å from the nearest part of the defect", "neighbours_in_r²SCAN": "3 C at 1.50 Å and 1 Pd at 1.85 Å", "against": "the line of C in the perfect crystal", "shift_eV": {"r²SCAN": 1.49, "HSE06": 1.61, "PBEsol": 1.49}, "agreement_between_methods": "The three methods agree on the sign. They span 0.12 eV, or 8% of their mean size.", "parts_in_r²SCAN_eV": {"initial_state": 2.14, "screening": -0.65}, "alignment_and_images_included_in_r²SCAN_eV": 1.32, "reference_sites_in_r²SCAN": [{"neighbours": "4 C at 1.54 Å"}]}], "structure_in_r²SCAN": {"shape": "One Pd lies on a 4-fold site of C, with 12 C at 1.85 to 2.57 Å.", "largest_force_eV_per_Å": 0.02, "triplet_above_the_closed_shell_at_this_structure_and_k_point_eV": 2.05, "nearest_and_most_shifted_atoms": {"columns": "atom, x, y and z (Å from the defect's middle), and initial-state shift (eV; C 1s) from its own site in the perfect crystal, or for one of the defect's own atoms from its reference", "rows": ["Pd1 0.000 0.000 0.000 –", "C2 1.077 1.063 1.064 +2.12", "C3 -1.064 1.063 -1.077 +2.12", "C4 -1.064 -1.078 1.063 +2.12", "C5 1.068 -1.069 -1.069 +2.14", "C6 0.016 1.811 1.812 +1.78", "C7 -1.812 1.811 -0.016 +1.77", "C8 -1.812 -0.017 1.812 +1.77", "C9 1.822 1.810 0.004 +1.78", "C10 -0.004 1.810 -1.823 +1.78", "C11 1.822 0.003 1.811 +1.78", "C12 -0.004 -1.823 1.811 +1.78", "C13 -1.812 0.003 -1.823 +1.78", "C14 -1.811 -1.823 0.003 +1.78", "C15 1.821 -0.015 -1.822 +1.76", "C16 1.821 -1.822 -0.015 +1.76"]}, "primitive_cell_Å": ["0.0000 1.7799 -1.7799", "-1.7799 -1.7799 0.0000", "0.0000 1.7799 1.7799"], "supercell_matrix": [[-3, 0, 3], [-3, 0, -3], [-3, -6, -3]], "nearest_image_Å": 10.7}, "run_times": ["r²SCAN relaxation in VASP, with core levels and a triplet's single point (216 atoms): 263 s on 16 vCPUs (AMD EPYC).", "r²SCAN relaxation of the perfect cell in VASP, with core levels and Bader charges (216 atoms): 156 s on 16 vCPUs (AMD EPYC).", "r²SCAN single point in VASP, and its Bader charges in critic2 (216 atoms): 141 s on 16 vCPUs (AMD EPYC).", "r²SCAN single points without a core hole and with each, in VASP, from a semilocal warm-up, 2 runs (216 atoms): 201 to 249 s each on 16 vCPUs (AMD EPYC).", "HSE06 single point without a core hole, in VASP, from a semilocal warm-up, 2 runs (216 atoms): 385 to 496 s each on 16 vCPUs (AMD EPYC).", "HSE06 single point with a core hole, in VASP, from a semilocal warm-up, 2 runs (216 atoms): 319 to 342 s each on 16 vCPUs (AMD EPYC).", "PBEsol single points without a core hole and with each, in VASP, from a semilocal warm-up, 2 runs (216 atoms): 116 to 156 s each on 16 vCPUs (AMD EPYC).", "PBEsol single point without a core hole, in VASP, from a semilocal warm-up (216 atoms): 80 s on 16 vCPUs (AMD EPYC)."]}